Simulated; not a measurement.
{"material": "amorphous Hf₀.₉Ti₀.₁O₂ on monolayer WSe₂", "family": "amorphous insulators on monolayer channels", "design": {"channel": "WSe2", "host": "Hf", "guest": "Ti", "share": 0.1, "nitrogen": 0}, "what": "one periodic stack of amorphous Hf₀.₉Ti₀.₁O₂ and monolayer WSe₂, with two interfaces", "formula": "Hf36Ti4W12H8O84Se24", "method": "A stack is periodic, with one perfect trigonal prismatic sheet of 12 formula units between the two faces of a film of the insulator. The film was melted and quenched alone by the learned potential PET-MAD, with every mass set to 25 u, and four hydrogens on each face, which extra anions balance (two H₂O in an oxide). Restraints kept it within 21 Å, the anions apart, and each hydrogen on an anion near its face. That potential, with D3's dispersion, laid the sheet on the film and set the stack's height. Then r²SCAN+rVV10 relaxed its atoms for up to about eight steps at Γ, and r²SCAN at one other k-point lined up the sheet and the film's middle by the potentials at their atoms. The insulator's edges are medians over 6 cells of the glass alone, which PET-MAD quenched and r²SCAN relaxed. They are from PBE0 with 1/ε∞ of exact exchange, in one snapshot of PET-MAD's zero-point and 300 K vibrations. The sheet is cut from the 2H crystal, as r²SCAN+rVV10 relaxes that. Its edges are the free sheet's in HSE06, each moved as spin–orbit coupling moves r²SCAN's. The code is our DFT code, but for the crystal, the spin–orbit shifts and the glass's ε∞, which are VASP's.", "check_against_measurements": {"summary": "This method failed its check, against 20 barriers for holes by photoemission on MoS₂ and WS₂ of one or more layers. A change of insulator was 1.31 eV off (root mean square), where 0.5 was allowed and predicting no change gives 1.28. The values were 1.0 eV off, and the worst, one each of TiO₂ and ZnO, 2.5 eV. Three changes of channel on silica were 0.95 eV off, against 0.57. Six conduction edges by internal photoemission were from 0.4 eV too low to 1.4 eV too high. These figures are from before hydrogen was tethered to the anions in the melt. The channel's gap, which the barrier for electrons subtracts, is unchecked, as are the density, the permittivity and the bonds.", "properties": {}}, "caveats": ["The barriers rest on the dipoles of the film's faces, which the potential and the assumed amount of hydrogen set, and the standard errors leave that out. The potential feels no long-range field, and nothing keeps a film unpolarised. So a stack's barriers are for the film's middle, between faces whose own can differ by 2 eV. An insulator that is grown on a sheet may meet it quite differently, and its screening of the sheet's gap isn't included.", "A stack has a gap if r²SCAN gives it over 0.3 eV at its one k-point. The others are averaged in, and the mean is unsound if they are the majority.", "By our own rule, a cell is partly crystallised if its cations' strongest Bragg peak is over half a perfect crystal's. Glassy ones have 0.15 to 0.4 of it, and some lie between.", "The hybrid's gaps of these glasses can miss those of real films by about 2 eV either way. Silica's is 9.9 eV against a measured 8.9 (Afanas'ev and Stesmans, 2000).", "The quick quench leaves defects in some films, such as molecules of water, or silicon with under four anions."], "this_stack": {"electron_barrier_ev": 1.989, "hole_barrier_ev": 2.075, "r2scan_gap_at_one_k_point_ev": 2.22}, "mean_of_all_stacks": {"electron_barrier_ev": 1.17, "hole_barrier_ev": 2.893, "percent_with_a_gap": 100.0}, "partly_crystallised": false, "strongest_bragg_peak_of_the_cations": 0.288, "closest_pair_across_without_hydrogen": {"atoms": "Se–Hf", "angstrom": 3.11}, "hydrogens_on_no_anion": 0, "oxygens_with_two_or_more_hydrogens": 1, "quench_ps": 13.8, "structure_from_learned_potential": {"lattice_angstrom": [[11.424, 0.0, 0.0], [-5.712, 9.894, 0.0], [0.0, 0.0, 23.499]], "sites_fractional": [["W", 0.182, 0.6953, 0.0747], ["Se", 0.8493, 0.363, 0.0048], ["Se", 0.8502, 0.3635, 0.145], ["W", 0.3501, 0.0301, 0.075], ["Se", 0.0167, 0.6968, 0.0038], ["Se", 0.0156, 0.6967, 0.1453], ["W", 0.1831, 0.197, 0.0739], ["Se", 0.8505, 0.8633, 0.0028], ["Se", 0.8495, 0.864, 0.1434], ["W", 0.3498, 0.5296, 0.0738], ["Se", 0.0169, 0.1973, 0.0028], ["Se", 0.0163, 0.196, 0.1448], ["W", 0.5167, 0.8619, 0.0743], ["Se", 0.1828, 0.5295, 0.0037], ["Se", 0.1831, 0.5289, 0.1451], ["W", 0.5162, 0.3634, 0.0737], ["Se", 0.1839, 0.0301, 0.0039], ["Se", 0.1827, 0.0302, 0.145], ["W", 0.6825, 0.6961, 0.0731], ["Se", 0.3498, 0.3632, 0.0027], ["Se", 0.3496, 0.3633, 0.1446], ["W", 0.8504, 0.0306, 0.0735], ["Se", 0.5158, 0.6961, 0.0024], ["Se", 0.5169, 0.6955, 0.1448], ["W", 0.6824, 0.1959, 0.0748], ["Se", 0.3496, 0.8621, 0.0047], ["Se", 0.3496, 0.8617, 0.1449], ["W", 0.8496, 0.5307, 0.0743], ["Se", 0.5162, 0.1953, 0.0036], ["Se", 0.5167, 0.1982, 0.1453], ["W", 0.0167, 0.8631, 0.0741], ["Se", 0.6836, 0.5295, 0.0029], ["Se", 0.6823, 0.5304, 0.1441], ["W", 0.0171, 0.3627, 0.0744], ["Se", 0.6821, 0.0295, 0.0037], ["Se", 0.6838, 0.0292, 0.1448], ["O", 0.8311, 0.5971, 0.3615], ["O", 0.3935, 0.2123, 0.8195], ["O", 0.5547, 0.4598, 0.396], ["O", 0.5595, 0.6423, 0.7555], ["Hf", 0.1386, 0.0754, 0.6063], ["Hf", 0.797, 0.9465, 0.3977], ["O", 0.6698, 0.2613, 0.6978], ["O", 0.2659, 0.0699, 0.4236], ["Hf", 0.4872, 0.2569, 0.6727], ["O", 0.2974, 0.8284, 0.4552], ["Hf", 0.9495, 0.4304, 0.4986], ["O", 0.3114, 0.388, 0.7953], ["Hf", 0.3929, 0.3535, 0.5524], ["Hf", 0.8517, 0.4148, 0.8479], ["Hf", 0.0937, 0.0604, 0.4588], ["O", 0.6713, 0.9496, 0.5431], ["Hf", 0.6748, 0.1028, 0.6614], ["O", 0.8096, 0.5478, 0.6755], ["Hf", 0.3539, 0.0114, 0.7937], ["O", 0.9696, 0.9812, 0.556], ["O", 0.7532, 0.1971, 0.5888], ["O", 0.3427, 0.6386, 0.8122], ["Hf", 0.1636, 0.7654, 0.5176], ["O", 0.157, 0.8868, 0.6082], ["O", 0.7123, 0.225, 0.3167], ["Ti", 0.8118, 0.4249, 0.3428], ["O", 0.3403, 0.1894, 0.6089], ["O", 0.7613, 0.0591, 0.7342], ["O", 0.7332, 0.7515, 0.5646], ["O", 0.0676, 0.8668, 0.4872], ["Hf", 0.9502, 0.1265, 0.6961], ["O", 0.5257, 0.9026, 0.6598], ["O", 0.7754, 0.5159, 0.7964], ["Hf", 0.977, 0.7469, 0.4065], ["O", 0.672, 0.3556, 0.8815], ["O", 0.0745, 0.3994, 0.4503], ["O", 0.3828, 0.2561, 0.3268], ["Hf", 0.4006, 0.4712, 0.7175], ["O", 0.1648, 0.0047, 0.795], ["O", 0.4771, 0.5827, 0.3027], ["O", 0.3059, 0.9655, 0.8873], ["Hf", 0.3554, 0.9211, 0.6398], ["O", 0.307, 0.2528, 0.7107], ["O", 0.8012, 0.2205, 0.4838], ["Ti", 0.006, 0.9256, 0.7555], ["O", 0.8217, 0.2147, 0.8811], ["O", 0.0175, 0.5259, 0.6476], ["O", 0.5127, 0.1063, 0.6153], ["O", 0.6621, 0.4118, 0.2938], ["O", 0.1581, 0.2215, 0.4044], ["O", 0.9413, 0.2953, 0.6795], ["O", 0.3792, 0.054, 0.708], ["O", 0.2554, 0.5164, 0.6931], ["O", 0.3501, 0.4006, 0.4706], ["Hf", 0.5279, 0.6931, 0.8316], ["Hf", 0.6283, 0.8187, 0.6124], ["Hf", 0.322, 0.9254, 0.3812], ["O", 0.2696, 0.5112, 0.3833], ["O", 0.8086, 0.6899, 0.4672], ["O", 0.9679, 0.4251, 0.3399], ["Ti", 0.2393, 0.212, 0.7817], ["Hf", 0.2678, 0.5132, 0.4821], ["Hf", 0.6442, 0.5849, 0.3205], ["O", 0.2738, 0.4438, 0.5652], ["Hf", 0.1216, 0.4236, 0.6195], ["O", 0.9925, 0.3188, 0.5567], ["O", 0.4997, 0.1183, 0.3765], ["O", 0.0142, 0.6223, 0.4614], ["Hf", 0.3665, 0.2739, 0.4107], ["Hf", 0.5144, 0.2096, 0.3015], ["O", 0.1312, 0.304, 0.2894], ["O", 0.6429, 0.8892, 0.8445], ["O", 0.978, 0.7594, 0.7262], ["O", 0.4715, 0.725, 0.5662], ["O", 0.6917, 0.6979, 0.6649], ["O", 0.4278, 0.6883, 0.4549], ["O", 0.5817, 0.519, 0.5317], ["O", 0.6017, 0.3527, 0.6025], ["O", 0.5575, 0.5494, 0.8658], ["O", 0.0173, 0.987, 0.6798], ["O", 0.2018, 0.1732, 0.5265], ["Hf", 0.0918, 0.348, 0.3646], ["O", 0.0992, 0.2253, 0.6338], ["Hf", 0.6787, 0.1408, 0.4136], ["O", 0.8357, 0.8261, 0.7817], ["O", 0.4007, 0.8214, 0.3448], ["O", 0.2607, 0.8158, 0.7928], ["O", 0.3463, 0.8609, 0.5589], ["Hf", 0.5666, 0.3997, 0.8289], ["Hf", 0.7138, 0.0775, 0.815], ["O", 0.8059, 0.024, 0.6318], ["Hf", 0.2165, 0.6452, 0.7549], ["Hf", 0.6852, 0.5606, 0.6069], ["O", 0.8237, 0.2896, 0.7848], ["O", 0.7715, 0.4251, 0.5212], ["Hf", 0.8696, 0.4104, 0.7132], ["Hf", 0.4908, 0.8627, 0.5017], ["O", 0.7709, 0.7026, 0.2618], ["Hf", 0.4477, 0.6845, 0.3655], ["O", 0.4977, 0.2883, 0.4877], ["O", 0.4728, 0.4552, 0.638], ["O", 0.7419, 0.3594, 0.4133], ["O", 0.8347, 0.1241, 0.3683], ["Hf", 0.6692, 0.4831, 0.4633], ["Ti", 0.8898, 0.7964, 0.532], ["Hf", 0.86, 0.113, 0.5451], ["O", 0.5412, 0.0686, 0.4866], ["O", 0.5448, 0.0692, 0.8074], ["O", 0.6248, 0.9409, 0.4272], ["Hf", 0.7525, 0.6446, 0.7396], ["O", 0.2196, 0.7519, 0.682], ["O", 0.9009, 0.047, 0.469], ["O", 0.1409, 0.5773, 0.5407], ["O", 0.0429, 0.1296, 0.7699], ["O", 0.916, 0.681, 0.5786], ["O", 0.3938, 0.0322, 0.2679], ["O", 0.1358, 0.8193, 0.3576], ["O", 0.5593, 0.4205, 0.7381], ["Hf", 0.0259, 0.7049, 0.6532], ["O", 0.0114, 0.5346, 0.8948], ["Hf", 0.6212, 0.2252, 0.5416], ["O", 0.6612, 0.7546, 0.3694], ["O", 0.9588, 0.9155, 0.3956], ["O", 0.0219, 0.5302, 0.7702], ["H", 0.2004, 0.2814, 0.282], ["H", 0.7682, 0.7678, 0.237], ["H", 0.7726, 0.1885, 0.3108], ["H", 0.3812, 0.9615, 0.2411], ["H", 0.2763, 0.0122, 0.9129], ["H", 0.1033, 0.5652, 0.8838], ["H", 0.8034, 0.1892, 0.9206], ["H", 0.2396, 0.8704, 0.8894]]}, "structure_after_r2scan": {"lattice_angstrom": [[11.424, 0.0, 0.0], [-5.712, 9.894, 0.0], [0.0, 0.0, 23.499]], "sites_fractional": [["W", 0.1495, 0.7109, 0.0915], ["Se", 0.8185, 0.3803, 0.0214], ["Se", 0.8204, 0.3807, 0.1629], ["W", 0.3187, 0.0472, 0.0927], ["Se", 0.9846, 0.7137, 0.0204], ["Se", 0.9857, 0.7141, 0.1635], ["W", 0.153, 0.2138, 0.0921], ["Se", 0.8199, 0.8805, 0.0204], ["Se", 0.8191, 0.8829, 0.1614], ["W", 0.3199, 0.5476, 0.0917], ["Se", 0.9876, 0.2143, 0.0201], ["Se", 0.9854, 0.2132, 0.1628], ["W", 0.4869, 0.8796, 0.0913], ["Se", 0.1527, 0.5464, 0.0204], ["Se", 0.1526, 0.5463, 0.1631], ["W", 0.4867, 0.3815, 0.092], ["Se", 0.1537, 0.0475, 0.0209], ["Se", 0.1523, 0.0472, 0.1639], ["W", 0.6515, 0.7132, 0.0912], ["Se", 0.3199, 0.3803, 0.0208], ["Se", 0.3199, 0.3814, 0.1631], ["W", 0.8195, 0.0487, 0.0908], ["Se", 0.4858, 0.7133, 0.0198], ["Se", 0.4862, 0.7138, 0.163], ["W", 0.6526, 0.2132, 0.0922], ["Se", 0.318, 0.8796, 0.0216], ["Se", 0.3179, 0.8767, 0.1613], ["W", 0.8188, 0.5479, 0.0922], ["Se", 0.4854, 0.2135, 0.0214], ["Se", 0.4869, 0.2146, 0.1638], ["W", 0.9871, 0.8809, 0.0919], ["Se", 0.6525, 0.5468, 0.0202], ["Se", 0.6519, 0.5483, 0.1628], ["W", 0.9866, 0.38, 0.0916], ["Se", 0.6519, 0.0476, 0.0201], ["Se", 0.6527, 0.0461, 0.1628], ["O", 0.8358, 0.582, 0.3608], ["O", 0.4033, 0.2117, 0.8097], ["O", 0.569, 0.4511, 0.3911], ["O", 0.5831, 0.6176, 0.7684], ["Hf", 0.1495, 0.0686, 0.5995], ["Hf", 0.8058, 0.9404, 0.3924], ["O", 0.6822, 0.2533, 0.6916], ["O", 0.2696, 0.0567, 0.4151], ["Hf", 0.4967, 0.2492, 0.6666], ["O", 0.3083, 0.8238, 0.4473], ["Hf", 0.9582, 0.422, 0.4908], ["O", 0.3486, 0.3953, 0.7888], ["Hf", 0.4001, 0.342, 0.5436], ["Hf", 0.8136, 0.4037, 0.8508], ["Hf", 0.1015, 0.0527, 0.4507], ["O", 0.6799, 0.9414, 0.5377], ["Hf", 0.6787, 0.0895, 0.6576], ["O", 0.8223, 0.5482, 0.6707], ["Hf", 0.3667, 0.0127, 0.7868], ["O", 0.9781, 0.9722, 0.5509], ["O", 0.7663, 0.189, 0.5868], ["O", 0.3616, 0.6443, 0.804], ["Hf", 0.1728, 0.7548, 0.5078], ["O", 0.1678, 0.8858, 0.6059], ["O", 0.7096, 0.205, 0.3144], ["Ti", 0.8206, 0.4156, 0.3369], ["O", 0.3509, 0.1781, 0.6013], ["O", 0.7797, 0.0705, 0.7302], ["O", 0.7558, 0.7447, 0.5723], ["O", 0.0768, 0.8589, 0.4807], ["Hf", 0.9623, 0.1231, 0.6901], ["O", 0.5296, 0.8899, 0.6545], ["O", 0.7662, 0.5272, 0.8], ["Hf", 0.984, 0.7399, 0.4002], ["O", 0.6306, 0.3456, 0.8761], ["O", 0.0748, 0.3817, 0.4415], ["O", 0.3931, 0.2613, 0.3194], ["Hf", 0.4317, 0.4796, 0.7073], ["O", 0.1796, 0.0091, 0.7886], ["O", 0.489, 0.5765, 0.2946], ["O", 0.3564, 0.994, 0.8835], ["Hf", 0.361, 0.9167, 0.6309], ["O", 0.3154, 0.2544, 0.7021], ["O", 0.8041, 0.2083, 0.4811], ["Ti", 0.0211, 0.9247, 0.7485], ["O", 0.7895, 0.2101, 0.883], ["O", 0.0221, 0.5133, 0.6333], ["O", 0.5238, 0.0966, 0.6082], ["O", 0.6719, 0.4036, 0.2888], ["O", 0.1691, 0.2131, 0.3986], ["O", 0.9757, 0.3031, 0.6791], ["O", 0.3873, 0.0491, 0.7008], ["O", 0.2787, 0.5165, 0.6848], ["O", 0.3635, 0.3922, 0.4618], ["Hf", 0.5381, 0.6979, 0.8338], ["Hf", 0.6308, 0.8087, 0.6062], ["Hf", 0.3288, 0.9221, 0.3714], ["O", 0.2707, 0.4983, 0.3762], ["O", 0.8154, 0.6854, 0.4643], ["O", 0.9721, 0.41, 0.3277], ["Ti", 0.2534, 0.214, 0.7737], ["Hf", 0.2727, 0.4994, 0.4713], ["Hf", 0.6524, 0.5777, 0.3179], ["O", 0.2815, 0.4318, 0.5557], ["Hf", 0.135, 0.4172, 0.6119], ["O", 0.0013, 0.3129, 0.55], ["O", 0.5078, 0.1317, 0.3742], ["O", 0.0199, 0.6131, 0.4533], ["Hf", 0.3817, 0.2629, 0.4048], ["Hf", 0.5169, 0.2053, 0.295], ["O", 0.1501, 0.293, 0.2847], ["O", 0.6585, 0.8978, 0.8424], ["O", 0.9903, 0.7603, 0.719], ["O", 0.4822, 0.7146, 0.5572], ["O", 0.6502, 0.6608, 0.6663], ["O", 0.4325, 0.6782, 0.4469], ["O", 0.5945, 0.5125, 0.5271], ["O", 0.6186, 0.3448, 0.598], ["O", 0.5397, 0.5513, 0.8765], ["O", 0.032, 0.9869, 0.6741], ["O", 0.211, 0.1623, 0.5189], ["Hf", 0.0881, 0.326, 0.3572], ["O", 0.101, 0.2136, 0.6231], ["Hf", 0.6854, 0.1353, 0.4089], ["O", 0.8478, 0.8347, 0.7713], ["O", 0.4126, 0.8162, 0.3394], ["O", 0.27, 0.8172, 0.7838], ["O", 0.3526, 0.8491, 0.5519], ["Hf", 0.549, 0.419, 0.8223], ["Hf", 0.726, 0.0817, 0.811], ["O", 0.8114, 0.0127, 0.6289], ["Hf", 0.2342, 0.6488, 0.7462], ["Hf", 0.6837, 0.5466, 0.605], ["O", 0.8353, 0.3063, 0.7848], ["O", 0.7828, 0.4177, 0.5156], ["Hf", 0.8827, 0.4018, 0.7063], ["Hf", 0.4988, 0.8537, 0.4939], ["O", 0.8071, 0.7116, 0.2718], ["Hf", 0.4495, 0.6719, 0.3581], ["O", 0.5107, 0.2812, 0.4825], ["O", 0.4738, 0.434, 0.6277], ["O", 0.7628, 0.3518, 0.4092], ["O", 0.8575, 0.1249, 0.3646], ["Hf", 0.6836, 0.4783, 0.4592], ["Ti", 0.9026, 0.7883, 0.5285], ["Hf", 0.871, 0.1052, 0.5418], ["O", 0.5485, 0.0608, 0.4808], ["O", 0.5576, 0.0641, 0.794], ["O", 0.6351, 0.9372, 0.421], ["Hf", 0.7695, 0.6456, 0.7361], ["O", 0.233, 0.742, 0.6716], ["O", 0.9069, 0.0362, 0.4644], ["O", 0.1562, 0.5682, 0.5275], ["O", 0.0583, 0.1338, 0.7635], ["O", 0.9421, 0.6765, 0.5706], ["O", 0.3688, 0.008, 0.2831], ["O", 0.1414, 0.8028, 0.352], ["O", 0.5702, 0.4104, 0.7266], ["Hf", 0.0376, 0.6929, 0.6474], ["O", 0.9601, 0.53, 0.9005], ["Hf", 0.6358, 0.2167, 0.5367], ["O", 0.6632, 0.7423, 0.367], ["O", 0.966, 0.908, 0.389], ["O", 0.038, 0.5474, 0.7512], ["H", 0.2296, 0.2834, 0.2824], ["H", 0.8121, 0.7792, 0.2457], ["H", 0.7745, 0.1832, 0.2986], ["H", 0.3297, 0.9388, 0.2542], ["H", 0.3694, 0.0689, 0.9073], ["H", 0.0552, 0.5614, 0.9027], ["H", 0.7552, 0.1767, 0.9205], ["H", 0.2827, 0.9123, 0.899]]}, "definitions": "The barrier for holes is the channel's valence edge less the insulator's, and that for electrons is the insulator's conduction edge less the channel's. By our own rule, the glass's valence edge passes over one filled level for every 20 anions, which in oxides usually puts it 0.2 to 0.7 eV under the highest, and with nitrogen can put it further. Its conduction edge passes over up to as many empty levels that are spread over fewer than ten atoms.", "run_times": ["r²SCAN and HSE06 on the channel in our DFT code, 2 runs (3 to 12 atoms): 24 to 45 s each on 16 vCPUs (AMD EPYC, Intel Xeon).", "melt, quench and vibrations of the glass with PET-MAD, 6 runs (99 atoms): 1,401 to 1,451 s each on 4 vCPUs (AMD EPYC).", "r²SCAN relaxation of the glass in our DFT code, 6 runs (99 atoms): 182 to 562 s each on 16 vCPUs (AMD EPYC).", "levels of the glass in our DFT code, once with HSE06 and twice with dielectric-dependent PBE0, 6 runs (99 atoms): 435 to 839 s each on 16 vCPUs (AMD EPYC, Intel Xeon).", "melt and quench of the film with PET-MAD, 16 runs (132 atoms): 1,565 to 3,953 s each on 4 vCPUs (AMD EPYC).", "relaxation of the sheet on the film with PET-MAD and D3, 16 runs (168 atoms): 408 to 950 s each on 4 vCPUs (AMD EPYC).", "r²SCAN+rVV10 relaxation of the stack in our DFT code, 16 runs (168 atoms): 95 to 374 s each on 16 vCPUs (AMD EPYC, Intel Xeon)."]}